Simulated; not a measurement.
{"formula": "C20H13BrO2S", "space_group": "P-1", "property": "Bader charges", "method": {"name": "r²SCAN+rVV10, with Bader's analysis of the density", "program": "our DFT code", "known_error": "In our tests on over 100 crystals, our DFT code's and VASP's mean charges of an element differed by 0.01 e in the median, and by about 0.3 e at most, in perchlorates, where our DFT code's match a calculation with all the electrons."}, "notes": ["Sites are numbered by element in the order of the structure's list, and are given only where an element's atoms differ by 0.05 e or more.", "A Bader charge is not an oxidation state: in a salt it's usually smaller, and in an alloy it also counts how the atoms share the space.", "Our own script averages the atoms' charges, and gives any maximum of the density on a bond between two like atoms of a non-metal or metalloid to those atoms.", "The remaining notes are on the crystal's structure and ground state.", "In a crystal of molecules, the gap in r²SCAN+rVV10 was typically 35 to 45% narrower than by G₀W₀ in our tests."], "values": {"mean_charges_e": {"C": 0.01, "H": 0.07, "O": -1.24, "S": 1.4, "Br": -0.09}, "charges_of_unlike_sites_e": {"C1": -0.03, "C2": 0.47, "C3": -0.22, "C4": -0.17, "C5": 0.46, "C6": -0.03, "C7": 0.02, "C8": -0.04, "C9": 0.01, "C10": 0.03, "C11": -0.04, "C12": -0.02, "C13": -0.01, "C14": 0.04, "C15": 0.02, "C16": -0.03, "C17": -0.03, "C18": -0.11, "C19": -0.03, "C20": -0.04, "O1": -1.15, "O2": -1.33}, "mean_basin_volumes_Å3": {"C": 10.9, "H": 6.4, "O": 16.3, "S": 15.4, "Br": 35.5}}, "structure": {"cell": {"a": 8.174, "b": 9.217, "c": 11.513, "alpha": 73.38, "beta": 83.54, "gamma": 68.18}, "sites": [["C", "2i", -0.01, -0.0019, 0.193], ["C", "2i", 0.0217, 0.5578, 0.6903], ["C", "2i", 0.0548, 0.9285, 0.7124], ["C", "2i", 0.0767, 0.3018, 0.2767], ["C", "2i", 0.1089, 0.5169, 0.1368], ["C", "2i", 0.1422, 0.0218, 0.86], ["C", "2i", 0.1398, 0.5205, 0.5906], ["C", "2i", 0.1505, 0.6422, 0.4876], ["C", "2i", 0.161, 0.348, 0.1632], ["C", "2i", 0.1686, 0.6097, 0.0374], ["C", "2i", 0.2264, 0.8788, 0.6674], ["C", "2i", 0.2466, 0.3593, 0.5964], ["C", "2i", 0.2667, 0.604, 0.3944], ["C", "2i", 0.2738, 0.2669, 0.0829], ["C", "2i", 0.2843, 0.5285, 0.9593], ["C", "2i", 0.3146, 0.9701, 0.8176], ["C", "2i", 0.357, 0.8997, 0.7211], ["C", "2i", 0.3328, 0.3606, 0.983], ["C", "2i", 0.3632, 0.3219, 0.503], ["C", "2i", 0.3744, 0.4442, 0.4017], ["H", "2i", 0.0654, 0.7671, 0.4788], ["H", "2i", 0.1115, 0.079, 0.9339], ["H", "2i", 0.1262, 0.957, 0.1629], ["H", "2i", 0.1303, 0.7394, 0.0206], ["H", "2i", 0.2388, 0.2638, 0.6749], ["H", "2i", 0.2734, 0.7003, 0.3162], ["H", "2i", 0.2576, 0.8246, 0.5918], ["H", "2i", 0.3142, 0.1372, 0.0992], ["H", "2i", 0.3369, 0.5953, 0.8808], ["H", "2i", 0.4155, 0.9887, 0.8581], ["H", "2i", 0.4474, 0.1965, 0.5115], ["H", "2i", 0.4665, 0.4166, 0.3287], ["H", "2i", 0.4915, 0.8642, 0.6876], ["O", "2i", -0.004, 0.5734, 0.2235], ["O", "2i", 0.2869, -0.0025, 0.317], ["S", "2i", 0.1131, 0.0979, 0.3588], ["Br", "2i", 0.5099, 0.7439, 0.1277]], "relaxed_in": "r²SCAN+rVV10", "starting_structure": "a measured one from the Crystallography Open Database"}, "ground_state": {"method": "r²SCAN+rVV10", "program": "our DFT code", "energy_above_hull_meV_per_atom": 247, "magnetic_order": "none"}, "notes_on_the_results": {"notes": ["The remaining notes are on the crystal's structure and ground state.", "Its volume ends 7% smaller than in the measured structure from which it began. The calculation leaves out thermal and zero-point expansion."]}, "run_times": {"this_property": ["Our DFT code, r²SCAN+rVV10 single point with Bader charges (74 atoms, 60 k-points): 31 s on 16 vCPUs (AMD EPYC)."]}}